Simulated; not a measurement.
{"material": "amorphous SiO₂/largely crystalline HfO₂ with an oxide layer of 75% Sc and 25% Be", "family": "dipole layers between amorphous silica and largely crystalline hafnia", "design": {"dopant": "Be", "codopant": "Sc", "share": 75}, "added_cations_1e14_per_cm2": {"Be": 1.81, "Sc": 5.44}, "method": "Learned potentials made this structure. NEP89 quenched the two films, and PET-MAD relaxed them, and then, with every mass set to 25 u, melted the middle of the stack at 5000 K, held it at 3200 K for 4.5 ps, cooled it to 1400 K in 9 ps and then to 100 K, and relaxed it. r²SCAN at 500 eV (PAW, Γ point, dipole correction) then relaxed it for up to 12 steps, towards 0.12 eV/Å. Atoms tagged 0 stayed where the potentials put them, and those tagged 2 moved as one body. The undoped stacks' and crystalline oxides' values were calculated beforehand in the DFT code, with the same PAW files. A threshold shift is the vacuum step of a blank, which is the same stack with a layer of HfO₂, less this stack's.", "check_against_measurements": "This method missed its check: for six elements, differences between mean shifts were 0.32 V off, where 0.25 was allowed and predicting no change gives 0.44. That supports a large change's direction, and not its size. The other quantities are unchecked. No measured shift was compared for Be. Measured with Sc alone, in other stacks: −0.05 V for a whole film of its oxide, with fixed charge taken out (Adachi et al., ECS Transactions 11(4), 157, 2007).", "limits": "There is no silicon channel, gate metal or fixed charge, and the layer was put at the interface by hand. The potentials have no explicit long-range electrostatics. PET-MAD's energies favour large dipoles more than r²SCAN's do, so it probably exaggerates differences between layers. The slab's free faces can set its gap. The melt's height is fixed by an assumed volume for each oxide, which the added thickness mostly repeats.", "note": "This is one small glass. Its step scatters from glass to glass by 0.6 to 1.2 V, depending on the layer, so only the mean of many is a prediction. A state's shares are as the DFT code divides it among the atoms, and another division would give other shares.", "zero_of_the_shifts": "The blank only adds HfO₂ to HfO₂, which should shift nothing, yet its vacuum step lies 0.26 ± 0.05 V from that of the stack with no layer, for an unknown cause. So the zero of these shifts is unsure by about that much, and those from the blank were mostly more negative than the measured ones. This layer's mean shift is negative from the blank and positive from the stack with no layer, so the calculation doesn't show which way it moves a threshold.", "threshold_shift_of_all_cells_V": {"mean": -0.103, "standard_error": 0.061, "cells": 128, "mean_from_the_stack_with_no_layer": 0.162}, "r2SCAN": {"vacuum_step_hafnia_less_silica_eV": -2.353, "slab_gap_eV": 3.799, "highest_filled_state_shares": {"O": 0.95, "Si": 0.01, "Hf": 0.02, "Be": 0.0, "Sc": 0.02}, "lowest_empty_state_shares": {"O": 0.38, "Si": 0.0, "Hf": 0.55, "Be": 0.0, "Sc": 0.06}, "threshold_shift_V": 0.562, "largest_force_left_eV_per_angstrom": 0.114, "dopants": {"Be": {"effective_coordination_number": 3.25, "oxygen_bond_angstrom": 1.583, "share_of_its_oxygens_on_Si": 0.43, "share_of_its_oxygens_on_Hf": 0.57}, "Sc": {"effective_coordination_number": 4.59, "oxygen_bond_angstrom": 2.076, "share_of_its_oxygens_on_Si": 0.3, "share_of_its_oxygens_on_Hf": 0.7}}, "Si_O_Si_bridges": 43, "oxygens_on_one_Si": 10, "O_O_bonds": 0}, "structure_from_the_learned_potentials": {"cell_angstrom": [10.5, 10.5, 29.0], "elements": "O O Si O Si O Si O O O O Si O Si O O Si O O O O O O Si O O O O Si O O O Si Si Si O O Si O O Si O Si O O Si Si O O Si O Si Si O Si Si O O O O O O O O O O O Si O O Si Si Hf O O Hf O Hf Hf O O O O O O Hf O Hf O O O O O Hf Hf O Hf Hf O O Hf Hf O O Hf Hf Hf O O Hf O Hf O O O O O O Hf Hf O O O Hf O Hf O O O O O O O O O O O O Hf O O O Hf Hf Be O O O O O Sc O Be Sc O O Sc Sc Sc Sc O O O", "tags": "1110001100010010101011111100111101111010010011000101000010111001101101012222221122122222112122221221112112112121112222121212112111211111211211211111111111111111111", "positions_angstrom": [[6.754, 2.801, 10.82], [3.5, 6.421, 9.781], [0.756, 6.829, 11.518], [10.055, 2.446, 9.275], [4.059, 4.326, 6.325], [10.076, 6.903, 8.117], [3.333, 7.172, 12.862], [7.704, 1.278, 12.769], [9.13, 8.247, 6.239], [6.52, 6.773, 8.08], [8.006, 0.011, 6.171], [3.899, 8.019, 10.205], [5.602, 4.932, 6.26], [1.937, 6.441, 6.018], [1.145, 7.496, 10.094], [5.473, 0.71, 6.908], [9.364, 5.116, 12.56], [7.048, 4.171, 8.312], [10.443, 7.912, 12.44], [9.766, 10.467, 8.024], [8.896, 0.426, 10.514], [5.487, 8.075, 10.091], [3.379, 9.445, 9.51], [3.096, 0.561, 9.698], [4.75, 4.088, 9.928], [8.238, 9.29, 12.578], [3.003, 5.303, 5.479], [2.064, 6.485, 7.643], [8.816, 0.239, 12.099], [8.668, 3.718, 12.294], [2.027, 3.898, 9.78], [6.5, 3.366, 13.648], [3.913, 1.186, 6.752], [8.933, 7.896, 13.036], [6.377, 4.102, 9.859], [4.928, 0.956, 13.512], [4.578, 6.158, 12.615], [9.46, 9.825, 6.534], [6.909, 5.341, 10.679], [7.665, 1.368, 8.365], [1.809, 9.397, 6.275], [8.032, 7.721, 10.101], [6.841, 5.403, 7.257], [6.835, 9.361, 8.284], [8.281, 6.468, 12.444], [0.993, 2.633, 10.13], [6.793, 7.977, 9.139], [0.389, 10.054, 5.75], [3.007, 0.001, 6.042], [3.828, 1.655, 12.54], [3.948, 2.685, 6.033], [3.401, 4.788, 9.375], [1.074, 7.456, 8.478], [0.328, 6.162, 5.712], [9.141, 1.09, 9.04], [9.542, 6.713, 6.59], [2.321, 1.182, 13.006], [3.537, 4.511, 7.806], [3.988, 1.149, 10.95], [3.931, 3.267, 12.781], [10.304, 5.531, 11.287], [3.166, 1.264, 8.197], [1.465, 8.93, 7.838], [0.667, 2.809, 11.718], [3.416, 8.305, 11.72], [2.218, 7.992, 5.513], [10.243, 0.527, 12.789], [7.317, 2.843, 12.341], [8.254, 5.712, 6.477], [1.593, 1.108, 10.048], [6.946, 0.243, 7.414], [0.815, 1.751, 12.96], [9.841, 8.821, 23.083], [2.837, 2.324, 21.514], [8.086, 4.728, 23.51], [8.089, 0.914, 21.995], [9.835, 2.326, 21.511], [4.588, 0.914, 21.998], [4.92, 4.718, 13.844], [8.099, 1.317, 19.637], [2.837, 7.572, 21.498], [1.089, 9.966, 23.515], [6.657, 9.577, 18.687], [8.092, 9.97, 23.516], [9.839, 5.044, 21.695], [6.339, 8.823, 23.087], [6.337, 10.299, 21.706], [1.09, 6.16, 21.978], [1.145, 3.587, 19.126], [9.311, 3.984, 17.588], [4.585, 9.969, 23.521], [1.421, 8.774, 19.186], [9.844, 7.572, 21.495], [2.839, 3.577, 23.096], [6.338, 3.58, 23.091], [8.086, 2.284, 23.467], [2.744, 2.269, 19.428], [9.837, 3.578, 23.093], [9.84, 10.298, 21.699], [8.41, 9.047, 16.592], [4.756, 10.267, 18.096], [7.919, 5.294, 18.308], [4.59, 2.282, 23.471], [6.099, 4.466, 18.183], [6.241, 7.812, 19.442], [1.089, 0.913, 21.993], [9.714, 2.641, 19.378], [1.113, 6.356, 19.762], [1.089, 7.524, 23.454], [10.063, 7.792, 19.458], [1.089, 4.722, 23.511], [1.032, 5.229, 17.777], [0.973, 1.15, 19.891], [4.486, 8.922, 19.715], [6.339, 5.045, 21.69], [8.092, 7.53, 23.449], [6.334, 2.325, 21.511], [2.84, 5.042, 21.697], [3.048, 7.532, 19.207], [8.089, 6.163, 21.976], [3.166, 7.768, 14.319], [4.59, 4.726, 23.512], [8.117, 6.7, 19.864], [2.838, 8.821, 23.086], [9.553, 9.572, 18.794], [8.028, 0.217, 17.609], [1.084, 2.279, 23.468], [4.745, 6.311, 19.785], [5.9, 9.932, 16.078], [0.739, 9.466, 16.38], [6.341, 7.575, 21.497], [5.539, 6.436, 15.266], [8.1, 1.459, 15.856], [1.063, 3.762, 16.43], [9.801, 6.618, 17.801], [1.239, 6.377, 16.048], [4.592, 7.529, 23.449], [4.213, 3.62, 19.355], [6.178, 2.681, 19.347], [2.839, 10.297, 21.702], [3.094, 5.767, 17.966], [4.609, 1.146, 19.852], [4.589, 6.161, 21.976], [0.921, 10.382, 18.07], [7.71, 6.528, 10.943], [0.441, 2.577, 14.302], [1.976, 6.291, 12.45], [6.805, 6.98, 17.681], [8.709, 7.697, 14.606], [10.074, 5.211, 13.97], [3.584, 6.805, 15.958], [6.115, 1.434, 17.782], [4.548, 5.016, 18.725], [6.402, 0.925, 14.75], [2.843, 0.788, 17.96], [8.044, 3.866, 19.764], [6.771, 7.994, 15.901], [9.813, 2.612, 16.018], [1.373, 4.666, 14.705], [10.142, 7.919, 16.063], [3.354, 4.892, 15.011], [3.808, 8.364, 17.433], [9.988, 1.4, 17.675]]}, "structure_after_r2SCAN": {"cell_angstrom": [10.5, 10.5, 29.0], "elements": "O O Si O Si O Si O O O O Si O Si O O Si O O O O O O Si O O O O Si O O O Si Si Si O O Si O O Si O Si O O Si Si O O Si O Si Si O Si Si O O O O O O O O O O O Si O O Si Si Hf O O Hf O Hf Hf O O O O O O Hf O Hf O O O O O Hf Hf O Hf Hf O O Hf Hf O O Hf Hf Hf O O Hf O Hf O O O O O O Hf Hf O O O Hf O Hf O O O O O O O O O O O O Hf O O O Hf Hf Be O O O O O Sc O Be Sc O O Sc Sc Sc Sc O O O", "tags": "1110001100010010101011111100111101111010010011000101000010111001101101012222221122122222112122221221112112112121112222121212112111211111211211211111111111111111111", "positions_angstrom": [[6.775, 2.752, 10.795], [3.504, 6.398, 9.766], [0.806, 6.776, 11.495], [10.055, 2.446, 9.275], [4.059, 4.326, 6.325], [10.076, 6.903, 8.117], [3.392, 7.121, 12.797], [7.777, 1.222, 12.737], [9.13, 8.247, 6.239], [6.52, 6.773, 8.08], [8.006, 0.011, 6.171], [3.909, 7.997, 10.172], [5.602, 4.932, 6.26], [1.937, 6.441, 6.018], [1.165, 7.486, 10.092], [5.473, 0.71, 6.908], [9.431, 5.046, 12.514], [7.048, 4.171, 8.312], [10.489, 7.845, 12.436], [9.766, 10.467, 8.024], [8.911, 0.386, 10.489], [5.498, 8.061, 10.098], [3.386, 9.41, 9.468], [3.11, 0.521, 9.67], [4.75, 4.04, 9.915], [8.278, 9.23, 12.55], [3.003, 5.303, 5.479], [2.064, 6.485, 7.643], [8.867, 0.173, 12.064], [8.729, 3.655, 12.234], [2.034, 3.878, 9.758], [6.581, 3.282, 13.619], [3.913, 1.186, 6.752], [8.958, 7.818, 12.952], [6.374, 4.061, 9.846], [5.011, 0.89, 13.459], [4.618, 6.107, 12.502], [9.46, 9.825, 6.534], [6.886, 5.289, 10.692], [7.665, 1.368, 8.365], [1.809, 9.397, 6.275], [8.034, 7.681, 10.092], [6.841, 5.403, 7.257], [6.835, 9.361, 8.284], [8.334, 6.381, 12.374], [1.018, 2.604, 10.088], [6.793, 7.977, 9.139], [0.389, 10.054, 5.75], [3.007, 0.001, 6.042], [3.903, 1.576, 12.48], [3.948, 2.685, 6.033], [3.411, 4.767, 9.372], [1.074, 7.456, 8.478], [0.328, 6.162, 5.712], [9.141, 1.09, 9.04], [9.542, 6.713, 6.59], [2.4, 1.066, 12.928], [3.537, 4.511, 7.806], [4.046, 1.086, 10.894], [3.989, 3.185, 12.711], [10.37, 5.471, 11.249], [3.166, 1.264, 8.197], [1.465, 8.93, 7.838], [0.724, 2.751, 11.683], [3.417, 8.28, 11.684], [2.218, 7.992, 5.513], [10.318, 0.421, 12.718], [7.379, 2.779, 12.297], [8.254, 5.712, 6.477], [1.608, 1.07, 10.029], [6.946, 0.243, 7.414], [0.901, 1.637, 12.86], [10.048, 8.622, 22.902], [3.044, 2.124, 21.333], [8.293, 4.528, 23.328], [8.297, 0.714, 21.813], [10.042, 2.127, 21.33], [4.795, 0.714, 21.816], [5.024, 4.664, 13.714], [8.286, 1.129, 19.448], [3.045, 7.372, 21.317], [1.296, 9.766, 23.334], [6.834, 9.39, 18.524], [8.299, 9.771, 23.334], [10.046, 4.845, 21.514], [6.547, 8.623, 22.906], [6.545, 10.099, 21.524], [1.298, 5.96, 21.796], [1.339, 3.387, 18.959], [9.488, 3.772, 17.436], [4.793, 9.77, 23.339], [1.615, 8.564, 19.008], [10.051, 7.373, 21.314], [3.047, 3.378, 22.915], [6.546, 3.381, 22.91], [8.294, 2.085, 23.286], [2.938, 2.072, 19.247], [10.044, 3.379, 22.912], [10.048, 10.099, 21.518], [8.603, 8.82, 16.523], [4.938, 10.066, 17.92], [8.108, 5.087, 18.151], [4.798, 2.083, 23.29], [6.291, 4.261, 18.027], [6.438, 7.614, 19.264], [1.296, 0.713, 21.812], [9.922, 2.441, 19.204], [1.302, 6.161, 19.6], [1.296, 7.324, 23.272], [10.251, 7.594, 19.276], [1.296, 4.522, 23.33], [1.235, 5.05, 17.614], [1.184, 0.95, 19.72], [4.685, 8.719, 19.557], [6.546, 4.846, 21.508], [8.299, 7.33, 23.268], [6.541, 2.125, 21.33], [3.048, 4.843, 21.516], [3.241, 7.342, 19.056], [8.297, 5.963, 21.794], [3.275, 7.706, 14.26], [4.798, 4.527, 23.33], [8.314, 6.504, 19.693], [3.046, 8.621, 22.904], [9.771, 9.401, 18.683], [8.234, 0.006, 17.467], [1.292, 2.08, 23.287], [4.949, 6.105, 19.612], [6.072, 9.746, 15.921], [0.89, 9.231, 16.231], [6.548, 7.376, 21.316], [5.669, 6.292, 15.109], [8.285, 1.249, 15.723], [1.248, 3.6, 16.279], [9.98, 6.414, 17.632], [1.422, 6.216, 15.914], [4.8, 7.329, 23.268], [4.399, 3.423, 19.175], [6.37, 2.475, 19.163], [3.046, 10.097, 21.521], [3.291, 5.576, 17.816], [4.816, 0.951, 19.676], [4.797, 5.962, 21.795], [1.125, 10.171, 17.893], [7.719, 6.462, 10.896], [0.549, 2.475, 14.196], [2.023, 6.236, 12.427], [6.984, 6.77, 17.523], [8.733, 7.56, 14.511], [10.156, 5.135, 13.922], [3.722, 6.661, 15.83], [6.29, 1.259, 17.58], [4.736, 4.824, 18.559], [6.508, 0.822, 14.686], [3.036, 0.592, 17.79], [8.254, 3.678, 19.615], [6.94, 7.829, 15.757], [9.964, 2.437, 15.89], [1.508, 4.518, 14.545], [10.301, 7.692, 15.879], [3.474, 4.783, 14.892], [3.982, 8.192, 17.294], [10.204, 1.199, 17.508]]}, "run_times": ["melt and quench of 2 cells with the learned potential PET-MAD, 64 runs (163 atoms): 2,626 to 5,977 s each on 4 vCPUs (AMD EPYC, Intel Xeon).", "r²SCAN relaxation, 128 runs (163 atoms): 97 to 1,027 s each on 16 vCPUs (AMD EPYC, Intel Xeon).", "HSE06 single point, 4 runs (163 atoms): 608 to 987 s each on 16 vCPUs (AMD EPYC, Intel Xeon)."]}